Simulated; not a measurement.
{"formula": "LaRu2GeP", "space_group": "I4mm", "property": "electric field gradients and quadrupole couplings", "method": {"name": "r²SCAN", "program": "dft", "known_error": "In our tests on 74 crystals, 83 quadrupole couplings of various elements lay typically 10% from the measured ones, and within 25% four times in five, though small ones can be far off."}, "notes": ["The gradients are for atoms at rest. Vzz is the tensor's principal value of largest size. A coupling is the size of eQVzz/h, for the isotope's tabulated quadrupole moment Q (Stone, IAEA, INDC(NDS)-0833, 2021)."], "caution": "Some of these results are doubtful; see the notes after them.", "structure": {"cell": {"a": 4.176, "c": 10.287}, "sites": [["La", "2a", 0, 0, 0], ["Ru", "4b", 0, 0.5, 0.2394], ["Ge", "2a", 0, 0, 0.3641], ["P", "2a", 0, 0, 0.6397]], "relaxed_in": "r²SCAN", "starting_structure": "a calculated one from the Open Quantum Materials Database"}, "values": {"sites": {"La": {"Vzz_1e21_V_per_m2": -11.1, "asymmetry": 0.0, "Vzz_axis": "along c", "isotope": "139La", "quadrupole_coupling_size_MHz": 55.4, "highest_NQR_line_MHz": 11.9}, "Ru": {"Vzz_1e21_V_per_m2": 2.55, "asymmetry": 0.66, "isotope": "101Ru", "quadrupole_coupling_size_MHz": 28.3, "highest_NQR_line_MHz": 7.93}, "Ge": {"Vzz_1e21_V_per_m2": 8.21, "asymmetry": 0.0, "isotope": "73Ge", "quadrupole_coupling_size_MHz": 38.9, "highest_NQR_line_MHz": 6.49}, "P": {"Vzz_1e21_V_per_m2": 4.13, "asymmetry": 0.0}}}, "ground_state": {"method": "r²SCAN", "program": "dft", "energy_above_hull_meV_per_atom": 0, "magnetic_order": "none"}, "notes_on_the_results": {"notes": ["At Ru, Ge and P, a coarser mesh of k-points may change the gradient by up to a quarter, or by 0.04 × 10²¹ V/m² where it is small."]}, "run_times": {"this_property": ["r²SCAN single point with electric field gradients, 2 runs (5 atoms): 24 s (2,025 k-points) and 51 s (4,608 k-points) on 4 vCPUs (AMD EPYC)."]}}